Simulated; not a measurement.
{"material": "amorphous Sc₀.₇Ga₀.₃O₁.₅ on InGaAs₂", "family": "amorphous insulators on silicon, germanium and other cubic channels", "design": {"channel": "InGaAs2", "host": "Sc", "guest": "Ga", "share": 0.3, "nitrogen": 0}, "what": "one cell of amorphous Sc₀.₇Ga₀.₃O₁.₅", "formula": "Ga13Sc31O66", "method": "Quenched from the melt with the learned potential PET-MAD, which also gave the vibrations, and relaxed with its cell in r²SCAN (our DFT code). The gap with vibrations is from one snapshot, so its difference from the gap at rest is noisy. A gap is at Γ. It passes over one filled level for every 20 anions, and up to as many empty ones that are spread over fewer than ten atoms. Our DFT code is version 0.2.0, and VASP is version 6.6.1, in our patched build r10. PET-MAD gives forces in two ways, as the gradient of its energy and by a quicker direct prediction, which needn't agree with it. This cell was quenched with the gradient, and the glasses in the method's own check against measurements with the direct forces. The optical permittivity is from r²SCAN in VASP.", "check_against_measurements": {"summary": "This method failed its check, against internal photoemission from one group on 12 channels and photoemission from seven groups on silicon. Between channels, a change in the insulator's conduction edge over the channel's valence edge was 0.68 eV off (root mean square), where 0.5 was allowed and predicting no change gives 0.70. A change of insulator was 0.69 eV off for electrons, against 0.64, and 0.87 for holes, against 0.92. Without silica, both were about twice as far off as predicting no change. Against internal photoemission, the conduction edges of insulators other than silica lay 0.5 eV too low on silicon, on average, and 0.5 eV too high on germanium. Barriers for holes were 0.7 eV too high on average, and Al₂O₃'s and HfO₂'s on silicon 0.9 to 2.3 eV too high. Nine of the alloy channels weren't compared, SiGe among them. The channel's gap, which the barrier for electrons subtracts, is unchecked, as are the density, the permittivity and the bonds.", "properties": {}}, "caveats": ["By our own rule, a cell is partly crystallised if its cations' strongest Bragg peak is over half a perfect crystal's. Glassy ones have 0.15 to 0.4 of it, and some lie between.", "The hybrid's gaps of these glasses can miss those of real films by about 2 eV either way. Silica's is 9.9 eV against a measured 8.9 (Afanas'ev and Stesmans, 2000)."], "quench_ps": 14.7, "partly_crystallised": false, "density_g_cm3": 3.985, "optical_permittivity_zz": 3.833, "gap_ev": {"r2scan": 4.088, "hse06": 5.167, "dielectric_dependent_pbe0": 6.017, "dielectric_dependent_pbe0_with_vibrations": 5.808}, "cations": {"Ga": {"anions_around": 4.308, "median_bond_angstrom": 1.862}, "Sc": {"anions_around": 5.806, "median_bond_angstrom": 2.115}}, "largest_force_left_ev_angstrom": 0.051, "structure_from_learned_potential": {"lattice_angstrom": [[11.208, 0.0, 0.0], [0.0, 11.208, 0.0], [0.0, 0.0, 11.208]], "sites_fractional": [["O", 0.6165, 0.6916, 0.068], ["Ga", 0.2349, 0.9204, 0.2845], ["O", 0.4413, 0.4377, 0.3424], ["O", 0.6386, 0.2689, 0.4338], ["Ga", 0.4877, 0.7738, 0.9991], ["O", 0.1435, 0.3772, 0.2689], ["Ga", 0.4995, 0.2844, 0.3435], ["O", 0.6461, 0.0602, 0.805], ["O", 0.5223, 0.8573, 0.8581], ["Sc", 0.268, 0.3869, 0.4074], ["O", 0.6441, 0.3507, 0.9748], ["Sc", 0.6845, 0.94, 0.9299], ["O", 0.3001, 0.9715, 0.666], ["Sc", 0.4192, 0.2812, 0.7119], ["O", 0.8133, 0.6597, 0.2597], ["O", 0.0102, 0.3214, 0.7382], ["O", 0.8025, 0.203, 0.6665], ["Sc", 0.7005, 0.2281, 0.8191], ["Ga", 0.0017, 0.2533, 0.8841], ["O", 0.004, 0.6217, 0.3845], ["O", 0.9026, 0.1824, 0.4492], ["Ga", 0.2922, 0.8275, 0.5918], ["Ga", 0.8048, 0.366, 0.031], ["O", 0.3123, 0.0021, 0.9043], ["Sc", 0.9842, 0.7338, 0.2253], ["O", 0.0927, 0.1183, 0.9119], ["O", 0.4574, 0.6407, 0.9021], ["O", 0.8462, 0.2397, 0.9313], ["Ga", 0.5149, 0.5613, 0.4178], ["Sc", 0.17, 0.3507, 0.6714], ["O", 0.2691, 0.5698, 0.4573], ["O", 0.6382, 0.5713, 0.7822], ["Sc", 0.644, 0.4665, 0.6261], ["O", 0.1232, 0.8548, 0.8338], ["O", 0.0602, 0.089, 0.5981], ["Sc", 0.8246, 0.6244, 0.4527], ["O", 0.8313, 0.5105, 0.9542], ["Sc", 0.9328, 0.8475, 0.8831], ["O", 0.3904, 0.9929, 0.26], ["Sc", 0.4788, 0.2838, 0.0366], ["O", 0.8504, 0.9666, 0.997], ["Sc", 0.5829, 0.0426, 0.2309], ["Sc", 0.5626, 0.8409, 0.4403], ["O", 0.3816, 0.8579, 0.4621], ["O", 0.8147, 0.4562, 0.6655], ["O", 0.3537, 0.8163, 0.0721], ["O", 0.9818, 0.661, 0.8427], ["Sc", 0.3646, 0.001, 0.0833], ["Sc", 0.1409, 0.0182, 0.7422], ["O", 0.6714, 0.5309, 0.4614], ["O", 0.6586, 0.8806, 0.2625], ["O", 0.022, 0.576, 0.1443], ["O", 0.3012, 0.203, 0.0652], ["Sc", 0.7719, 0.8413, 0.6396], ["Sc", 0.6387, 0.1381, 0.5603], ["O", 0.1095, 0.3162, 0.5044], ["O", 0.199, 0.0235, 0.4068], ["O", 0.138, 0.7703, 0.5722], ["O", 0.4692, 0.1209, 0.6245], ["O", 0.5859, 0.8262, 0.6236], ["O", 0.1642, 0.773, 0.2958], ["O", 0.7517, 0.0996, 0.2645], ["Sc", 0.1879, 0.8146, 0.9986], ["Sc", 0.3755, 0.0516, 0.4631], ["O", 0.2459, 0.2018, 0.7502], ["O", 0.853, 0.3597, 0.185], ["Sc", 0.9817, 0.4647, 0.2796], ["Sc", 0.7984, 0.9527, 0.3612], ["Sc", 0.515, 0.7075, 0.734], ["O", 0.1806, 0.9611, 0.1255], ["O", 0.0178, 0.8095, 0.0551], ["O", 0.5506, 0.9921, 0.0561], ["O", 0.4856, 0.575, 0.5875], ["O", 0.4519, 0.1962, 0.8752], ["O", 0.9419, 0.9087, 0.2695], ["Ga", 0.8993, 0.0736, 0.6244], ["Sc", 0.1305, 0.6879, 0.7432], ["Sc", 0.7941, 0.2616, 0.3296], ["Sc", 0.4535, 0.0158, 0.7834], ["O", 0.9206, 0.9481, 0.7316], ["O", 0.5605, 0.0289, 0.4257], ["O", 0.3426, 0.4404, 0.7858], ["Sc", 0.1401, 0.2642, 0.1359], ["O", 0.8784, 0.4167, 0.4186], ["O", 0.0418, 0.1475, 0.2194], ["O", 0.5357, 0.694, 0.3282], ["O", 0.8553, 0.6855, 0.6242], ["O", 0.1549, 0.5296, 0.6728], ["Sc", 0.9145, 0.3338, 0.5777], ["Ga", 0.6662, 0.7192, 0.2253], ["Ga", 0.1506, 0.6799, 0.4327], ["Sc", 0.0236, 0.5416, 0.9784], ["O", 0.7507, 0.7958, 0.455], ["O", 0.3545, 0.2199, 0.3906], ["O", 0.5957, 0.3093, 0.6931], ["O", 0.0686, 0.361, 0.9951], ["O", 0.3289, 0.7055, 0.7013], ["O", 0.7657, 0.792, 0.8315], ["Ga", 0.3329, 0.5315, 0.9203], ["Ga", 0.3217, 0.5422, 0.6235], ["O", 0.4356, 0.4533, 0.0264], ["O", 0.3347, 0.3732, 0.5773], ["Ga", 0.2645, 0.1616, 0.9086], ["Sc", 0.0782, 0.1546, 0.4189], ["Sc", 0.989, 0.9958, 0.123], ["Sc", 0.8237, 0.6014, 0.7793], ["O", 0.1964, 0.6228, 0.9354], ["Sc", 0.6008, 0.5347, 0.9598], ["O", 0.7729, 0.0038, 0.5422], ["O", 0.536, 0.2234, 0.195]]}, "structure_after_r2scan": {"lattice_angstrom": [[11.275, 0.038, -0.162], [0.038, 11.353, -0.111], [-0.162, -0.111, 10.928]], "sites_fractional": [["O", 0.6066, 0.6864, 0.0549], ["Ga", 0.2451, 0.9172, 0.2884], ["O", 0.4378, 0.4362, 0.3438], ["O", 0.6474, 0.2718, 0.4451], ["Ga", 0.4707, 0.7559, 0.9848], ["O", 0.1489, 0.369, 0.2681], ["Ga", 0.5073, 0.2904, 0.3529], ["O", 0.6486, 0.0507, 0.8038], ["O", 0.5176, 0.8491, 0.8578], ["Sc", 0.2678, 0.3814, 0.4121], ["O", 0.6485, 0.3523, 0.9766], ["Sc", 0.6805, 0.9347, 0.9356], ["O", 0.3111, 0.9693, 0.6594], ["Sc", 0.4255, 0.2679, 0.6984], ["O", 0.8038, 0.6608, 0.2512], ["O", 0.0148, 0.341, 0.7451], ["O", 0.8067, 0.1979, 0.6768], ["Sc", 0.6943, 0.2219, 0.8271], ["Ga", 0.0007, 0.2608, 0.8855], ["O", 0.9981, 0.6245, 0.3821], ["O", 0.9053, 0.1897, 0.4559], ["Ga", 0.2897, 0.8325, 0.5771], ["Ga", 0.8109, 0.3699, 0.0293], ["O", 0.3151, 0.0315, 0.8908], ["Sc", 0.9698, 0.7303, 0.2235], ["O", 0.1113, 0.1446, 0.9113], ["O", 0.4399, 0.6208, 0.8845], ["O", 0.8481, 0.2394, 0.9312], ["Ga", 0.5173, 0.5635, 0.4038], ["Sc", 0.179, 0.3581, 0.6871], ["O", 0.2559, 0.5663, 0.4452], ["O", 0.6347, 0.5701, 0.7764], ["Sc", 0.6418, 0.4597, 0.617], ["O", 0.1302, 0.8572, 0.8474], ["O", 0.0604, 0.0838, 0.6123], ["Sc", 0.8209, 0.6194, 0.4464], ["O", 0.8357, 0.51, 0.9503], ["Sc", 0.9294, 0.8449, 0.8849], ["O", 0.3917, 0.0044, 0.2555], ["Sc", 0.4859, 0.2852, 0.0434], ["O", 0.8472, 0.9664, 0.0], ["Sc", 0.5799, 0.0475, 0.2256], ["Sc", 0.5573, 0.8407, 0.4307], ["O", 0.371, 0.8577, 0.4389], ["O", 0.8087, 0.4547, 0.664], ["O", 0.3529, 0.8236, 0.0628], ["O", 0.9845, 0.6619, 0.8376], ["Sc", 0.3554, 0.0088, 0.0728], ["Sc", 0.1676, 0.0252, 0.7568], ["O", 0.6706, 0.525, 0.4483], ["O", 0.6515, 0.8812, 0.2457], ["O", 0.0187, 0.5749, 0.1465], ["O", 0.3119, 0.2081, 0.0704], ["Sc", 0.767, 0.8403, 0.6378], ["Sc", 0.6483, 0.1335, 0.5626], ["O", 0.1232, 0.3117, 0.5104], ["O", 0.2048, 0.0275, 0.4078], ["O", 0.1373, 0.7711, 0.5652], ["O", 0.4795, 0.114, 0.6232], ["O", 0.5795, 0.8309, 0.6179], ["O", 0.1635, 0.774, 0.283], ["O", 0.7524, 0.0969, 0.2672], ["Sc", 0.1787, 0.7993, 0.0199], ["Sc", 0.3809, 0.0547, 0.462], ["O", 0.258, 0.1937, 0.7239], ["O", 0.8513, 0.3613, 0.1892], ["Sc", 0.9883, 0.4582, 0.279], ["Sc", 0.791, 0.9475, 0.3591], ["Sc", 0.5171, 0.7076, 0.7245], ["O", 0.1791, 0.9608, 0.1264], ["O", 0.0069, 0.8083, 0.0605], ["O", 0.5425, 0.0146, 0.0451], ["O", 0.4869, 0.5837, 0.574], ["O", 0.4675, 0.2058, 0.8703], ["O", 0.9387, 0.9047, 0.279], ["Ga", 0.9024, 0.0678, 0.6364], ["Sc", 0.132, 0.6982, 0.7433], ["Sc", 0.7958, 0.2595, 0.329], ["Sc", 0.4595, 0.0137, 0.7839], ["O", 0.9096, 0.9355, 0.7312], ["O", 0.5651, 0.0242, 0.4238], ["O", 0.2818, 0.3752, 0.8588], ["Sc", 0.141, 0.2504, 0.1333], ["O", 0.8871, 0.4209, 0.4226], ["O", 0.0392, 0.1449, 0.2249], ["O", 0.53, 0.6939, 0.3142], ["O", 0.8463, 0.683, 0.62], ["O", 0.1799, 0.5384, 0.6923], ["Sc", 0.914, 0.3336, 0.5837], ["Ga", 0.6588, 0.7209, 0.2146], ["Ga", 0.1457, 0.6832, 0.4198], ["Sc", 0.0244, 0.538, 0.9768], ["O", 0.7397, 0.7941, 0.4487], ["O", 0.3696, 0.2254, 0.4104], ["O", 0.5994, 0.3068, 0.6926], ["O", 0.053, 0.3624, 0.0137], ["O", 0.3341, 0.7159, 0.687], ["O", 0.7617, 0.7871, 0.8331], ["Ga", 0.3217, 0.5148, 0.9381], ["Ga", 0.3213, 0.5624, 0.6048], ["O", 0.4467, 0.4559, 0.0368], ["O", 0.3443, 0.3957, 0.5996], ["Ga", 0.2801, 0.2038, 0.8982], ["Sc", 0.0782, 0.1506, 0.432], ["Sc", 0.985, 0.992, 0.1344], ["Sc", 0.8201, 0.6019, 0.7788], ["O", 0.1963, 0.6192, 0.9548], ["Sc", 0.5954, 0.5286, 0.9535], ["O", 0.7785, 0.0027, 0.5406], ["O", 0.5494, 0.2306, 0.2044]]}, "run_times": ["r²SCAN and HSE06 on the channel's crystal in our DFT code (8 atoms): 279 s on 16 vCPUs (AMD EPYC).", "melt and quench of the insulator on the channel with PET-MAD, 10 runs (250 atoms): 1,109 to 1,660 s each on 16 vCPUs (AMD EPYC).", "r²SCAN relaxation of the stack in our DFT code, 10 runs (250 atoms): 222 to 806 s each on 16 vCPUs (AMD EPYC, Intel Xeon).", "melt, quench and vibrations of the glass with PET-MAD, on its energy's gradient, 6 runs (110 atoms): 4,168 to 4,472 s each on 4 vCPUs (AMD EPYC).", "r²SCAN relaxation of the glass in our DFT code, 6 runs (110 atoms): 102 to 1,292 s each on 16 vCPUs (AMD EPYC, Intel Xeon).", "levels of the glass in our DFT code, once with HSE06 and twice with dielectric-dependent PBE0, 6 runs (110 atoms): 238 to 646 s each on 16 vCPUs (AMD EPYC, Intel Xeon)."]}